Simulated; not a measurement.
{"material": "amorphous In₀.₅Mg₀.₅O₀.₇₆N₀.₃₃ on GaN", "family": "amorphous insulators on GaN and silicon carbide", "design": {"channel": "GaN", "host": "Mg", "guest": "In", "share": 0.5, "nitrogen": 0.3}, "what": "one periodic stack of amorphous In₀.₅Mg₀.₅O₀.₇₆N₀.₃₃ and GaN(0001), with two interfaces", "formula": "Ga120In33Mg33H18N143O57", "method": "Quenched from the melt with the learned potential PET-MAD, and partly relaxed in r²SCAN with the channel's inner planes held. The barriers use this stack's line-up, HSE06 edges for the channel, and dielectric-dependent PBE0 edges for the vibrating glass. The channel is two mirrored halves, whose backs are capped with hydrogen and face each other across a gap.", "check_against_measurements": {"summary": "Barriers for holes were compared with 18 photoemission values from three groups, mostly of simple oxides on GaN. A change of insulator within one group's values was 0.63 eV off, against 1.03 eV for predicting no change, but among the metal oxides alone it was hardly better than predicting no change. Barriers for electrons failed the same check (1.6 eV off, no better than no change), and oxynitrides, the interface's own dipole and the other properties are unchecked.", "properties": {"barrier for holes": {"bar": "missed, with an error in a change of 0.63 eV, where 0.5 was allowed and predicting no change gives 1.03", "least_change_taken_as_resolved": "0.65 eV"}}, "failed": {"barrier for electrons": "an error in a change of 1.63 eV, against a bar of 0.50 and 1.60 for predicting no change"}}, "known_limit": "Against 12 measured cases on GaN and SiC, ten of this method's conduction edges were within about 0.8 eV, as often high as low. MgO's was about 3 eV too low, and that of an oxide of Al and Ti 1.5 eV too high. So a change in the barrier for electrons between insulators was no better than predicting none.", "caveats": ["By our own rule, a cell is partly crystallised if its cations' strongest Bragg peak is over half a perfect crystal's. Glassy ones have 0.15 to 0.4 of it, and some lie between.", "The hybrid's gaps of these glasses can miss those of real films by about 2 eV either way. Silica's is 9.9 eV against a measured 8.9 (Afanas'ev and Stesmans, 2000), and MgO's barriers on GaN are 2.3 eV for holes and 0.1 for electrons, against a measured 1.2 and 2.8 (Supardan and colleagues, 2019)."], "why_null": "On GaN, this method put the conduction edge about 3 eV too low for MgO, and 1.5 eV too high for an oxide of Al and Ti, so it gives no barrier for electrons for insulators like those.", "against_photoemission": "This very pair wasn't compared. In the check's MgO on GaN, the insulator's conduction edge over the channel's valence edge is 2.91 eV below one group's measured value, and the barrier for holes is 1.12 eV above one group's measured value. Nitrogen moves the valence edge, and this design may miss by another amount.", "quench_ps": 13.8, "partly_crystallised": false, "strongest_bragg_peak_of_the_cations": 0.343, "barriers_ev": {"electrons": null, "holes": 0.333}, "r2scan_gap_at_one_k_point_ev": 0.287, "largest_force_left_ev_angstrom": 0.123, "structure_from_learned_potential": {"lattice_angstrom": [[9.567, 5.524, 0.0], [-9.567, 5.524, 0.0], [0.0, 0.0, 49.776]], "sites_fractional": [["Ga", 0.0004, 0.5007, 0.5634], ["Ga", 0.1665, 0.8337, 0.5643], ["Ga", 0.0014, 0.999, 0.5629], ["Ga", 0.171, 0.3285, 0.5649], ["Ga", 0.3336, 0.6578, 0.5649], ["Ga", 0.3344, 0.1642, 0.5674], ["Ga", 0.5007, 0.4956, 0.5641], ["Ga", 0.6642, 0.8307, 0.5664], ["Ga", 0.4902, 0.9853, 0.5664], ["Ga", 0.6616, 0.326, 0.5623], ["Ga", 0.8322, 0.6667, 0.5622], ["Ga", 0.8288, 0.1642, 0.5649], ["N", 0.1662, 0.6658, 0.5512], ["N", 0.3318, 0.9977, 0.5513], ["N", 0.1683, 0.1626, 0.5507], ["N", 0.3343, 0.4932, 0.5503], ["N", 0.4987, 0.8265, 0.5508], ["N", 0.4977, 0.3293, 0.5507], ["N", 0.6649, 0.6652, 0.551], ["N", 0.8323, 0.9987, 0.5516], ["N", 0.6606, 0.1577, 0.5512], ["N", 0.8314, 0.4965, 0.5508], ["N", 1.0, 0.8318, 0.5503], ["N", 0.9997, 0.3317, 0.552], ["Ga", 0.1673, 0.6671, 0.5121], ["Ga", 0.3337, 0.0005, 0.5125], ["Ga", 0.1679, 0.1665, 0.512], ["Ga", 0.3335, 0.4993, 0.5118], ["Ga", 0.5, 0.8328, 0.5123], ["Ga", 0.4985, 0.3324, 0.5119], ["Ga", 0.6656, 0.6669, 0.5119], ["Ga", 0.8326, 0.9995, 0.5123], ["Ga", 0.6654, 0.1643, 0.5121], ["Ga", 0.8333, 0.4994, 0.5115], ["Ga", 0.0009, 0.8336, 0.5114], ["Ga", 0.0002, 0.3327, 0.5123], ["N", 0.0, 0.5, 0.4986], ["N", 0.1667, 0.8333, 0.4986], ["N", 0.0, 0.0, 0.4986], ["N", 0.1667, 0.3333, 0.4986], ["N", 0.3333, 0.6667, 0.4986], ["N", 0.3333, 0.1667, 0.4986], ["N", 0.5, 0.5, 0.4986], ["N", 0.6667, 0.8333, 0.4986], ["N", 0.5, 0.0, 0.4986], ["N", 0.6667, 0.3333, 0.4986], ["N", 0.8333, 0.6667, 0.4986], ["N", 0.8333, 0.1667, 0.4986], ["Ga", 0.0, 0.5, 0.4593], ["Ga", 0.1667, 0.8333, 0.4593], ["Ga", 0.0, 0.0, 0.4593], ["Ga", 0.1667, 0.3333, 0.4593], ["Ga", 0.3333, 0.6667, 0.4593], ["Ga", 0.3333, 0.1667, 0.4593], ["Ga", 0.5, 0.5, 0.4593], ["Ga", 0.6667, 0.8333, 0.4593], ["Ga", 0.5, 0.0, 0.4593], ["Ga", 0.6667, 0.3333, 0.4593], ["Ga", 0.8333, 0.6667, 0.4593], ["Ga", 0.8333, 0.1667, 0.4593], ["N", 0.1667, 0.6667, 0.4465], ["N", 0.3333, 1.0, 0.4465], ["N", 0.1667, 0.1667, 0.4465], ["N", 0.3333, 0.5, 0.4465], ["N", 0.5, 0.8333, 0.4465], ["N", 0.5, 0.3333, 0.4465], ["N", 0.6667, 0.6667, 0.4465], ["N", 0.8333, 1.0, 0.4465], ["N", 0.6667, 0.1667, 0.4465], ["N", 0.8333, 0.5, 0.4465], ["N", 0.0, 0.8333, 0.4465], ["N", 1.0, 0.3333, 0.4465], ["Ga", 0.1667, 0.6667, 0.4071], ["Ga", 0.3333, 1.0, 0.4071], ["Ga", 0.1667, 0.1667, 0.4071], ["Ga", 0.3333, 0.5, 0.4071], ["Ga", 0.5, 0.8333, 0.4071], ["Ga", 0.5, 0.3333, 0.4071], ["Ga", 0.6667, 0.6667, 0.4071], ["Ga", 0.8333, 1.0, 0.4071], ["Ga", 0.6667, 0.1667, 0.4071], ["Ga", 0.8333, 0.5, 0.4071], ["Ga", 0.0, 0.8333, 0.4071], ["Ga", 1.0, 0.3333, 0.4071], ["N", 0.0, 0.5, 0.3943], ["N", 0.1667, 0.8333, 0.3943], ["N", 0.0, 0.0, 0.3943], ["N", 0.1667, 0.3333, 0.3943], ["N", 0.3333, 0.6667, 0.3943], ["N", 0.3333, 0.1667, 0.3943], ["N", 0.5, 0.5, 0.3943], ["N", 0.6667, 0.8333, 0.3943], ["N", 0.5, 0.0, 0.3943], ["N", 0.6667, 0.3333, 0.3943], ["N", 0.8333, 0.6667, 0.3943], ["N", 0.8333, 0.1667, 0.3943], ["Ga", 0.0, 0.5, 0.355], ["Ga", 0.1667, 0.8333, 0.355], ["Ga", 0.0, 0.0, 0.355], ["Ga", 0.1667, 0.3333, 0.355], ["Ga", 0.3333, 0.6667, 0.355], ["Ga", 0.3333, 0.1667, 0.355], ["Ga", 0.5, 0.5, 0.355], ["Ga", 0.6667, 0.8333, 0.355], ["Ga", 0.5, 0.0, 0.355], ["Ga", 0.6667, 0.3333, 0.355], ["Ga", 0.8333, 0.6667, 0.355], ["Ga", 0.8333, 0.1667, 0.355], ["N", 0.1667, 0.6667, 0.3421], ["N", 0.3333, 1.0, 0.3421], ["N", 0.1667, 0.1667, 0.3421], ["N", 0.3333, 0.5, 0.3421], ["N", 0.5, 0.8333, 0.3421], ["N", 0.5, 0.3333, 0.3421], ["N", 0.6667, 0.6667, 0.3421], ["N", 0.8333, 1.0, 0.3421], ["N", 0.6667, 0.1667, 0.3421], ["N", 0.8333, 0.5, 0.3421], ["N", 0.0, 0.8333, 0.3421], ["N", 1.0, 0.3333, 0.3421], ["H", 0.3333, 1.0, 0.3216], ["H", 0.1667, 0.1667, 0.3216], ["H", 0.3333, 0.5, 0.3216], ["H", 0.5, 0.8333, 0.3216], ["H", 0.6667, 0.6667, 0.3216], ["H", 0.6667, 0.1667, 0.3216], ["H", 0.8333, 0.5, 0.3216], ["H", 0.0, 0.8333, 0.3216], ["H", 1.0, 0.3333, 0.3216], ["Ga", 0.9922, 0.4928, 0.0058], ["Ga", 0.1667, 0.8272, 0.0007], ["Ga", 0.0027, 0.0008, 0.9989], ["Ga", 0.1601, 0.3344, 0.9968], ["Ga", 0.3311, 0.6615, 0.999], ["Ga", 0.3266, 0.1633, 0.9998], ["Ga", 0.4944, 0.4936, 0.9991], ["Ga", 0.6597, 0.8351, 0.0043], ["Ga", 0.5095, 0.0018, 0.9988], ["Ga", 0.6603, 0.3313, 0.9971], ["Ga", 0.8369, 0.6734, 0.9999], ["Ga", 0.8036, 0.1429, 0.9986], ["N", 0.1632, 0.6573, 0.0134], ["N", 0.337, 0.9983, 0.0118], ["N", 0.1633, 0.1697, 0.0129], ["N", 0.3302, 0.497, 0.0126], ["N", 0.4918, 0.8287, 0.0141], ["N", 0.4957, 0.3298, 0.0128], ["N", 0.6625, 0.6663, 0.0121], ["N", 0.8319, 0.9964, 0.0131], ["N", 0.6622, 0.1728, 0.0144], ["N", 0.8284, 0.5009, 0.0124], ["N", 0.003, 0.8346, 0.0137], ["N", 0.9832, 0.3193, 0.0109], ["Ga", 0.1678, 0.6668, 0.0527], ["Ga", 0.335, 0.0008, 0.0514], ["Ga", 0.1668, 0.1676, 0.0515], ["Ga", 0.333, 0.4992, 0.0514], ["Ga", 0.498, 0.8331, 0.0529], ["Ga", 0.4995, 0.3324, 0.0516], ["Ga", 0.6655, 0.6655, 0.052], ["Ga", 0.8348, 0.0007, 0.0525], ["Ga", 0.6663, 0.168, 0.0524], ["Ga", 0.8306, 0.4994, 0.0522], ["Ga", 0.0006, 0.834, 0.0522], ["Ga", 0.9985, 0.3294, 0.0517], ["N", 0.0, 0.5, 0.065], ["N", 0.1667, 0.8333, 0.065], ["N", 0.0, 0.0, 0.065], ["N", 0.1667, 0.3333, 0.065], ["N", 0.3333, 0.6667, 0.065], ["N", 0.3333, 0.1667, 0.065], ["N", 0.5, 0.5, 0.065], ["N", 0.6667, 0.8333, 0.065], ["N", 0.5, 0.0, 0.065], ["N", 0.6667, 0.3333, 0.065], ["N", 0.8333, 0.6667, 0.065], ["N", 0.8333, 0.1667, 0.065], ["Ga", 0.0, 0.5, 0.1044], ["Ga", 0.1667, 0.8333, 0.1044], ["Ga", 0.0, 0.0, 0.1044], ["Ga", 0.1667, 0.3333, 0.1044], ["Ga", 0.3333, 0.6667, 0.1044], ["Ga", 0.3333, 0.1667, 0.1044], ["Ga", 0.5, 0.5, 0.1044], ["Ga", 0.6667, 0.8333, 0.1044], ["Ga", 0.5, 0.0, 0.1044], ["Ga", 0.6667, 0.3333, 0.1044], ["Ga", 0.8333, 0.6667, 0.1044], ["Ga", 0.8333, 0.1667, 0.1044], ["N", 0.1667, 0.6667, 0.1172], ["N", 0.3333, 1.0, 0.1172], ["N", 0.1667, 0.1667, 0.1172], ["N", 0.3333, 0.5, 0.1172], ["N", 0.5, 0.8333, 0.1172], ["N", 0.5, 0.3333, 0.1172], ["N", 0.6667, 0.6667, 0.1172], ["N", 0.8333, 1.0, 0.1172], ["N", 0.6667, 0.1667, 0.1172], ["N", 0.8333, 0.5, 0.1172], ["N", 0.0, 0.8333, 0.1172], ["N", 1.0, 0.3333, 0.1172], ["Ga", 0.1667, 0.6667, 0.1565], ["Ga", 0.3333, 1.0, 0.1565], ["Ga", 0.1667, 0.1667, 0.1565], ["Ga", 0.3333, 0.5, 0.1565], ["Ga", 0.5, 0.8333, 0.1565], ["Ga", 0.5, 0.3333, 0.1565], ["Ga", 0.6667, 0.6667, 0.1565], ["Ga", 0.8333, 1.0, 0.1565], ["Ga", 0.6667, 0.1667, 0.1565], ["Ga", 0.8333, 0.5, 0.1565], ["Ga", 0.0, 0.8333, 0.1565], ["Ga", 1.0, 0.3333, 0.1565], ["N", 0.0, 0.5, 0.1694], ["N", 0.1667, 0.8333, 0.1694], ["N", 0.0, 0.0, 0.1694], ["N", 0.1667, 0.3333, 0.1694], ["N", 0.3333, 0.6667, 0.1694], ["N", 0.3333, 0.1667, 0.1694], ["N", 0.5, 0.5, 0.1694], ["N", 0.6667, 0.8333, 0.1694], ["N", 0.5, 0.0, 0.1694], ["N", 0.6667, 0.3333, 0.1694], ["N", 0.8333, 0.6667, 0.1694], ["N", 0.8333, 0.1667, 0.1694], ["Ga", 0.0, 0.5, 0.2087], ["Ga", 0.1667, 0.8333, 0.2087], ["Ga", 0.0, 0.0, 0.2087], ["Ga", 0.1667, 0.3333, 0.2087], ["Ga", 0.3333, 0.6667, 0.2087], ["Ga", 0.3333, 0.1667, 0.2087], ["Ga", 0.5, 0.5, 0.2087], ["Ga", 0.6667, 0.8333, 0.2087], ["Ga", 0.5, 0.0, 0.2087], ["Ga", 0.6667, 0.3333, 0.2087], ["Ga", 0.8333, 0.6667, 0.2087], ["Ga", 0.8333, 0.1667, 0.2087], ["N", 0.1667, 0.6667, 0.2216], ["N", 0.3333, 1.0, 0.2216], ["N", 0.1667, 0.1667, 0.2216], ["N", 0.3333, 0.5, 0.2216], ["N", 0.5, 0.8333, 0.2216], ["N", 0.5, 0.3333, 0.2216], ["N", 0.6667, 0.6667, 0.2216], ["N", 0.8333, 1.0, 0.2216], ["N", 0.6667, 0.1667, 0.2216], ["N", 0.8333, 0.5, 0.2216], ["N", 0.0, 0.8333, 0.2216], ["N", 1.0, 0.3333, 0.2216], ["H", 0.3333, 1.0, 0.2421], ["H", 0.1667, 0.1667, 0.2421], ["H", 0.3333, 0.5, 0.2421], ["H", 0.5, 0.8333, 0.2421], ["H", 0.6667, 0.6667, 0.2421], ["H", 0.6667, 0.1667, 0.2421], ["H", 0.8333, 0.5, 0.2421], ["H", 0.0, 0.8333, 0.2421], ["H", 1.0, 0.3333, 0.2421], ["O", 0.4226, 0.4957, 0.8028], ["Mg", 0.2122, 0.849, 0.6749], ["N", 0.9729, 0.6019, 0.7549], ["O", 0.176, 0.8102, 0.9651], ["Mg", 0.464, 0.5514, 0.6801], ["O", 0.9393, 0.1016, 0.8022], ["N", 0.3346, 0.1618, 0.605], ["N", 0.6522, 0.3314, 0.9594], ["N", 0.8776, 0.8828, 0.9007], ["O", 0.6433, 0.5988, 0.7011], ["O", 0.514, 0.4925, 0.6019], ["In", 0.8387, 0.9991, 0.6204], ["Mg", 0.3129, 0.1801, 0.6774], ["N", 0.9429, 0.8234, 0.797], ["Mg", 0.9942, 0.8271, 0.618], ["Mg", 0.3202, 0.9899, 0.623], ["O", 0.7375, 0.4007, 0.704], ["In", 0.6632, 0.863, 0.8419], ["O", 0.9892, 0.694, 0.8673], ["Mg", 0.3869, 0.9735, 0.8971], ["N", 0.1744, 0.3655, 0.9602], ["O", 0.7025, 0.6932, 0.8484], ["O", 0.3782, 0.8144, 0.9153], ["Mg", 0.2138, 0.7076, 0.9388], ["Mg", 0.2395, 0.4487, 0.7319], ["In", 0.676, 0.706, 0.8928], ["Mg", 0.1446, 0.1856, 0.9451], ["In", 0.5014, 0.3212, 0.6277], ["Mg", 0.5758, 0.5186, 0.8271], ["Mg", 0.8745, 0.2113, 0.822], ["O", 0.055, 0.3823, 0.7096], ["N", 0.593, 0.3815, 0.7676], ["In", 0.4915, 0.6678, 0.7705], ["In", 0.0112, 0.3379, 0.617], ["O", 0.867, 0.2046, 0.9218], ["O", 0.9934, 0.5104, 0.6029], ["Mg", 0.7112, 0.3662, 0.8323], ["Mg", 0.271, 0.3367, 0.8879], ["N", 0.5707, 0.1558, 0.9038], ["O", 0.1132, 0.4151, 0.653], ["Mg", 0.1764, 0.6755, 0.6153], ["In", 0.6335, 0.1394, 0.6196], ["Mg", 0.4564, 0.2878, 0.9448], ["O", 0.2706, 0.1443, 0.8027], ["O", 0.5786, 0.8248, 0.7321], ["O", 0.7046, 0.7249, 0.765], ["O", 0.5282, 0.3397, 0.8474], ["Mg", 0.0611, 0.2607, 0.6785], ["O", 0.5294, 0.8019, 0.8088], ["Mg", 0.6882, 0.5267, 0.9464], ["O", 0.6668, 0.328, 0.5997], ["In", 0.6867, 0.1832, 0.9396], ["O", 0.8733, 0.7939, 0.6506], ["In", 0.0682, 0.0702, 0.7327], ["In", 0.3348, 0.4832, 0.6234], ["Mg", 0.4731, 0.7922, 0.6225], ["N", 0.518, 0.1601, 0.6518], ["O", 0.2951, 0.8576, 0.7106], ["In", 0.915, 0.4374, 0.7261], ["O", 0.7255, 0.5484, 0.9067], ["O", 0.704, 0.5019, 0.6441], ["In", 0.8191, 0.6127, 0.6785], ["O", 0.699, 0.2092, 0.8139], ["Mg", 0.3674, 0.5202, 0.9443], ["In", 0.6598, 0.1354, 0.867], ["In", 0.3526, 0.1311, 0.8408], ["O", 0.8405, 0.6688, 0.5993], ["O", 0.2827, 0.5005, 0.9079], ["Mg", 0.0976, 0.1256, 0.8248], ["In", 0.1609, 0.5769, 0.6791], ["In", 0.6757, 0.6682, 0.6253], ["N", 0.8027, 0.0706, 0.8553], ["Mg", 0.3493, 0.6726, 0.8877], ["Mg", 0.9012, 0.545, 0.8963], ["O", 0.2218, 0.2925, 0.8486], ["O", 0.1037, 0.2055, 0.9071], ["In", 0.9022, 0.0848, 0.8928], ["In", 0.3599, 0.8185, 0.8293], ["Mg", 0.3815, 0.7506, 0.7234], ["In", 0.6163, 0.1869, 0.6883], ["N", 0.8244, 0.17, 0.6042], ["O", 0.0434, 0.5565, 0.9212], ["In", 0.3666, 0.323, 0.7745], ["Mg", 0.7281, 0.7765, 0.7248], ["O", 0.8283, 0.258, 0.7535], ["In", 0.8361, 0.8539, 0.9436], ["In", 0.6939, 0.0499, 0.73], ["Mg", 0.1273, 0.6004, 0.7803], ["In", 0.5679, 0.4108, 0.7252], ["N", 0.3189, 0.6372, 0.6015], ["O", 0.4406, 0.2036, 0.7085], ["O", 0.499, 0.4743, 0.9622], ["N", 0.4314, 0.0011, 0.8543], ["In", 0.0698, 0.3843, 0.9259], ["Mg", 0.3712, 0.0329, 0.7314], ["In", 0.6473, 0.2273, 0.7748], ["Mg", 0.8169, 0.4974, 0.6136], ["O", 0.4274, 0.4749, 0.7428], ["Mg", 0.9753, 0.224, 0.77], ["O", 0.298, 0.1477, 0.9626], ["Mg", 0.518, 0.8359, 0.9425], ["O", 0.1552, 0.8293, 0.6022], ["O", 0.0046, 0.9898, 0.6007], ["In", 0.0659, 0.7773, 0.7268], ["N", 0.664, 0.83, 0.6048], ["O", 0.1286, 0.999, 0.8483], ["N", 0.1709, 0.312, 0.6025], ["O", 0.9826, 0.106, 0.6507], ["O", 0.5424, 0.7656, 0.8758], ["N", 0.0439, 0.4161, 0.8086], ["O", 0.3574, 0.6803, 0.9625], ["O", 0.3736, 0.3617, 0.6579], ["N", 0.0122, 0.0011, 0.9617], ["Mg", 0.8435, 0.9197, 0.7811], ["In", 0.5909, 0.3471, 0.8891], ["Mg", 0.1582, 0.1441, 0.6213], ["O", 0.8699, 0.0313, 0.7477], ["O", 0.6231, 0.7396, 0.9337], ["O", 0.5008, 0.6558, 0.6474], ["Mg", 0.0032, 0.9635, 0.6733], ["N", 0.022, 0.6543, 0.6904], ["N", 0.82, 0.3839, 0.8666], ["O", 0.1627, 0.2699, 0.7566], ["N", 0.4695, 0.9599, 0.6039], ["O", 0.4207, 0.3348, 0.9088], ["In", 0.9004, 0.7322, 0.8338], ["O", 0.2157, 0.9557, 0.9115], ["In", 0.2433, 0.4623, 0.8258], ["O", 0.2893, 0.6229, 0.7572], ["O", 0.3292, 0.5854, 0.7004], ["In", 0.0618, 0.8992, 0.8848], ["O", 0.5267, 0.0488, 0.753], ["O", 0.211, 0.7814, 0.8005], ["In", 0.0245, 0.5172, 0.8463], ["O", 0.2617, 0.7483, 0.6504], ["N", 0.1805, 0.9769, 0.7473], ["O", 0.1367, 0.1527, 0.6953], ["Mg", 0.169, 0.9583, 0.9484], ["In", 0.1556, 0.9246, 0.7874], ["O", 0.9268, 0.8594, 0.7102], ["N", 0.6412, 0.0135, 0.9697], ["O", 0.8337, 0.6827, 0.9636], ["N", 0.2477, 0.6237, 0.8513], ["O", 0.7574, 0.5362, 0.8151], ["In", 0.8022, 0.6041, 0.7749], ["O", 0.1882, 0.9935, 0.6561]]}, "structure_after_r2scan": {"lattice_angstrom": [[9.567, 5.524, 0.0], [-9.567, 5.524, 0.0], [0.0, 0.0, 49.776]], "sites_fractional": [["Ga", 0.0028, 0.5037, 0.5635], ["Ga", 0.1685, 0.8367, 0.5639], ["Ga", 0.0045, 0.0034, 0.5626], ["Ga", 0.1764, 0.3336, 0.5642], ["Ga", 0.3364, 0.663, 0.5641], ["Ga", 0.3378, 0.1679, 0.5661], ["Ga", 0.5039, 0.4999, 0.5642], ["Ga", 0.6667, 0.8363, 0.5662], ["Ga", 0.4943, 0.9922, 0.5646], ["Ga", 0.6655, 0.3312, 0.5623], ["Ga", 0.8347, 0.6702, 0.5618], ["Ga", 0.8329, 0.1677, 0.5645], ["N", 0.1684, 0.6689, 0.5512], ["N", 0.3334, 0.0012, 0.5508], ["N", 0.1719, 0.1668, 0.5505], ["N", 0.3384, 0.4987, 0.5503], ["N", 0.501, 0.8311, 0.5506], ["N", 0.5012, 0.3338, 0.5507], ["N", 0.667, 0.6697, 0.5513], ["N", 0.8351, 0.0021, 0.5515], ["N", 0.6649, 0.1632, 0.5511], ["N", 0.8349, 0.5004, 0.5508], ["N", 0.0025, 0.8357, 0.5503], ["N", 0.004, 0.3355, 0.5522], ["Ga", 0.1673, 0.6675, 0.5118], ["Ga", 0.3335, 0.0007, 0.5119], ["Ga", 0.1681, 0.167, 0.5116], ["Ga", 0.3342, 0.5, 0.5115], ["Ga", 0.5005, 0.8332, 0.5118], ["Ga", 0.4992, 0.3332, 0.5117], ["Ga", 0.6658, 0.6674, 0.5119], ["Ga", 0.8329, 0.9998, 0.512], ["Ga", 0.6661, 0.1654, 0.5118], ["Ga", 0.8337, 0.4999, 0.5114], ["Ga", 0.0011, 0.8341, 0.5112], ["Ga", 0.0007, 0.3334, 0.5122], ["N", 0.0, 0.5, 0.4986], ["N", 0.1667, 0.8333, 0.4986], ["N", 0.0, 0.0, 0.4986], ["N", 0.1667, 0.3333, 0.4986], ["N", 0.3333, 0.6667, 0.4986], ["N", 0.3333, 0.1667, 0.4986], ["N", 0.5, 0.5, 0.4986], ["N", 0.6667, 0.8333, 0.4986], ["N", 0.5, 0.0, 0.4986], ["N", 0.6667, 0.3333, 0.4986], ["N", 0.8333, 0.6667, 0.4986], ["N", 0.8333, 0.1667, 0.4986], ["Ga", 0.0, 0.5, 0.4593], ["Ga", 0.1667, 0.8333, 0.4593], ["Ga", 0.0, 0.0, 0.4593], ["Ga", 0.1667, 0.3333, 0.4593], ["Ga", 0.3333, 0.6667, 0.4593], ["Ga", 0.3333, 0.1667, 0.4593], ["Ga", 0.5, 0.5, 0.4593], ["Ga", 0.6667, 0.8333, 0.4593], ["Ga", 0.5, 0.0, 0.4593], ["Ga", 0.6667, 0.3333, 0.4593], ["Ga", 0.8333, 0.6667, 0.4593], ["Ga", 0.8333, 0.1667, 0.4593], ["N", 0.1667, 0.6667, 0.4465], ["N", 0.3333, 1.0, 0.4465], ["N", 0.1667, 0.1667, 0.4465], ["N", 0.3333, 0.5, 0.4465], ["N", 0.5, 0.8333, 0.4465], ["N", 0.5, 0.3333, 0.4465], ["N", 0.6667, 0.6667, 0.4465], ["N", 0.8333, 1.0, 0.4465], ["N", 0.6667, 0.1667, 0.4465], ["N", 0.8333, 0.5, 0.4465], ["N", 0.0, 0.8333, 0.4465], ["N", 1.0, 0.3333, 0.4465], ["Ga", 0.1667, 0.6667, 0.4071], ["Ga", 0.3333, 1.0, 0.4071], ["Ga", 0.1667, 0.1667, 0.4071], ["Ga", 0.3333, 0.5, 0.4071], ["Ga", 0.5, 0.8333, 0.4071], ["Ga", 0.5, 0.3333, 0.4071], ["Ga", 0.6667, 0.6667, 0.4071], ["Ga", 0.8333, 1.0, 0.4071], ["Ga", 0.6667, 0.1667, 0.4071], ["Ga", 0.8333, 0.5, 0.4071], ["Ga", 0.0, 0.8333, 0.4071], ["Ga", 1.0, 0.3333, 0.4071], ["N", 0.0, 0.5, 0.3943], ["N", 0.1667, 0.8333, 0.3943], ["N", 0.0, 0.0, 0.3943], ["N", 0.1667, 0.3333, 0.3943], ["N", 0.3333, 0.6667, 0.3943], ["N", 0.3333, 0.1667, 0.3943], ["N", 0.5, 0.5, 0.3943], ["N", 0.6667, 0.8333, 0.3943], ["N", 0.5, 0.0, 0.3943], ["N", 0.6667, 0.3333, 0.3943], ["N", 0.8333, 0.6667, 0.3943], ["N", 0.8333, 0.1667, 0.3943], ["Ga", 0.0, 0.5, 0.355], ["Ga", 0.1667, 0.8333, 0.355], ["Ga", 0.0, 0.0, 0.355], ["Ga", 0.1667, 0.3333, 0.355], ["Ga", 0.3333, 0.6667, 0.355], ["Ga", 0.3333, 0.1667, 0.355], ["Ga", 0.5, 0.5, 0.355], ["Ga", 0.6667, 0.8333, 0.355], ["Ga", 0.5, 0.0, 0.355], ["Ga", 0.6667, 0.3333, 0.355], ["Ga", 0.8333, 0.6667, 0.355], ["Ga", 0.8333, 0.1667, 0.355], ["N", 0.1667, 0.6667, 0.3421], ["N", 0.3333, 1.0, 0.3421], ["N", 0.1667, 0.1667, 0.3421], ["N", 0.3333, 0.5, 0.3421], ["N", 0.5, 0.8333, 0.3421], ["N", 0.5, 0.3333, 0.3421], ["N", 0.6667, 0.6667, 0.3421], ["N", 0.8333, 1.0, 0.3421], ["N", 0.6667, 0.1667, 0.3421], ["N", 0.8333, 0.5, 0.3421], ["N", 0.0, 0.8333, 0.3421], ["N", 1.0, 0.3333, 0.3421], ["H", 0.3333, 1.0, 0.3216], ["H", 0.1667, 0.1667, 0.3216], ["H", 0.3333, 0.5, 0.3216], ["H", 0.5, 0.8333, 0.3216], ["H", 0.6667, 0.6667, 0.3216], ["H", 0.6667, 0.1667, 0.3216], ["H", 0.8333, 0.5, 0.3216], ["H", 0.0, 0.8333, 0.3216], ["H", 1.0, 0.3333, 0.3216], ["Ga", 0.9942, 0.4944, 0.0058], ["Ga", 0.1686, 0.829, 0.0003], ["Ga", 0.0046, 0.0032, 0.9986], ["Ga", 0.1623, 0.337, 0.9965], ["Ga", 0.3337, 0.6643, 0.9987], ["Ga", 0.3279, 0.1644, 0.9998], ["Ga", 0.4966, 0.4956, 0.9991], ["Ga", 0.6621, 0.8338, 0.0047], ["Ga", 0.5127, 0.0042, 0.9985], ["Ga", 0.6624, 0.334, 0.9971], ["Ga", 0.8392, 0.6752, 0.9996], ["Ga", 0.8057, 0.1448, 0.9982], ["N", 0.1656, 0.6596, 0.0131], ["N", 0.339, 0.9998, 0.0115], ["N", 0.1654, 0.1717, 0.0127], ["N", 0.3322, 0.4994, 0.0124], ["N", 0.4951, 0.8313, 0.0138], ["N", 0.4969, 0.3312, 0.0126], ["N", 0.6648, 0.6662, 0.0123], ["N", 0.8331, 0.9977, 0.0129], ["N", 0.6645, 0.1744, 0.0142], ["N", 0.8306, 0.5028, 0.0122], ["N", 0.0052, 0.8366, 0.0134], ["N", 0.9856, 0.3209, 0.0108], ["Ga", 0.1681, 0.6672, 0.0526], ["Ga", 0.3353, 0.0011, 0.0512], ["Ga", 0.1669, 0.1678, 0.0515], ["Ga", 0.3332, 0.4995, 0.0513], ["Ga", 0.4981, 0.8333, 0.0528], ["Ga", 0.4995, 0.3325, 0.0515], ["Ga", 0.6658, 0.6653, 0.0522], ["Ga", 0.8351, 0.0011, 0.0524], ["Ga", 0.6665, 0.1683, 0.0523], ["Ga", 0.8308, 0.4997, 0.0521], ["Ga", 0.0009, 0.8343, 0.052], ["Ga", 0.9985, 0.3293, 0.0516], ["N", 0.0, 0.5, 0.065], ["N", 0.1667, 0.8333, 0.065], ["N", 0.0, 0.0, 0.065], ["N", 0.1667, 0.3333, 0.065], ["N", 0.3333, 0.6667, 0.065], ["N", 0.3333, 0.1667, 0.065], ["N", 0.5, 0.5, 0.065], ["N", 0.6667, 0.8333, 0.065], ["N", 0.5, 0.0, 0.065], ["N", 0.6667, 0.3333, 0.065], ["N", 0.8333, 0.6667, 0.065], ["N", 0.8333, 0.1667, 0.065], ["Ga", 0.0, 0.5, 0.1044], ["Ga", 0.1667, 0.8333, 0.1044], ["Ga", 0.0, 0.0, 0.1044], ["Ga", 0.1667, 0.3333, 0.1044], ["Ga", 0.3333, 0.6667, 0.1044], ["Ga", 0.3333, 0.1667, 0.1044], ["Ga", 0.5, 0.5, 0.1044], ["Ga", 0.6667, 0.8333, 0.1044], ["Ga", 0.5, 0.0, 0.1044], ["Ga", 0.6667, 0.3333, 0.1044], ["Ga", 0.8333, 0.6667, 0.1044], ["Ga", 0.8333, 0.1667, 0.1044], ["N", 0.1667, 0.6667, 0.1172], ["N", 0.3333, 1.0, 0.1172], ["N", 0.1667, 0.1667, 0.1172], ["N", 0.3333, 0.5, 0.1172], ["N", 0.5, 0.8333, 0.1172], ["N", 0.5, 0.3333, 0.1172], ["N", 0.6667, 0.6667, 0.1172], ["N", 0.8333, 1.0, 0.1172], ["N", 0.6667, 0.1667, 0.1172], ["N", 0.8333, 0.5, 0.1172], ["N", 0.0, 0.8333, 0.1172], ["N", 1.0, 0.3333, 0.1172], ["Ga", 0.1667, 0.6667, 0.1565], ["Ga", 0.3333, 1.0, 0.1565], ["Ga", 0.1667, 0.1667, 0.1565], ["Ga", 0.3333, 0.5, 0.1565], ["Ga", 0.5, 0.8333, 0.1565], ["Ga", 0.5, 0.3333, 0.1565], ["Ga", 0.6667, 0.6667, 0.1565], ["Ga", 0.8333, 1.0, 0.1565], ["Ga", 0.6667, 0.1667, 0.1565], ["Ga", 0.8333, 0.5, 0.1565], ["Ga", 0.0, 0.8333, 0.1565], ["Ga", 1.0, 0.3333, 0.1565], ["N", 0.0, 0.5, 0.1694], ["N", 0.1667, 0.8333, 0.1694], ["N", 0.0, 0.0, 0.1694], ["N", 0.1667, 0.3333, 0.1694], ["N", 0.3333, 0.6667, 0.1694], ["N", 0.3333, 0.1667, 0.1694], ["N", 0.5, 0.5, 0.1694], ["N", 0.6667, 0.8333, 0.1694], ["N", 0.5, 0.0, 0.1694], ["N", 0.6667, 0.3333, 0.1694], ["N", 0.8333, 0.6667, 0.1694], ["N", 0.8333, 0.1667, 0.1694], ["Ga", 0.0, 0.5, 0.2087], ["Ga", 0.1667, 0.8333, 0.2087], ["Ga", 0.0, 0.0, 0.2087], ["Ga", 0.1667, 0.3333, 0.2087], ["Ga", 0.3333, 0.6667, 0.2087], ["Ga", 0.3333, 0.1667, 0.2087], ["Ga", 0.5, 0.5, 0.2087], ["Ga", 0.6667, 0.8333, 0.2087], ["Ga", 0.5, 0.0, 0.2087], ["Ga", 0.6667, 0.3333, 0.2087], ["Ga", 0.8333, 0.6667, 0.2087], ["Ga", 0.8333, 0.1667, 0.2087], ["N", 0.1667, 0.6667, 0.2216], ["N", 0.3333, 1.0, 0.2216], ["N", 0.1667, 0.1667, 0.2216], ["N", 0.3333, 0.5, 0.2216], ["N", 0.5, 0.8333, 0.2216], ["N", 0.5, 0.3333, 0.2216], ["N", 0.6667, 0.6667, 0.2216], ["N", 0.8333, 1.0, 0.2216], ["N", 0.6667, 0.1667, 0.2216], ["N", 0.8333, 0.5, 0.2216], ["N", 0.0, 0.8333, 0.2216], ["N", 1.0, 0.3333, 0.2216], ["H", 0.3333, 1.0, 0.2421], ["H", 0.1667, 0.1667, 0.2421], ["H", 0.3333, 0.5, 0.2421], ["H", 0.5, 0.8333, 0.2421], ["H", 0.6667, 0.6667, 0.2421], ["H", 0.6667, 0.1667, 0.2421], ["H", 0.8333, 0.5, 0.2421], ["H", 0.0, 0.8333, 0.2421], ["H", 1.0, 0.3333, 0.2421], ["O", 0.4368, 0.5126, 0.802], ["Mg", 0.2279, 0.87, 0.6743], ["N", 0.9842, 0.6167, 0.7531], ["O", 0.1797, 0.8152, 0.9645], ["Mg", 0.4749, 0.5699, 0.6814], ["O", 0.9496, 0.118, 0.8012], ["N", 0.3439, 0.1675, 0.6041], ["N", 0.6561, 0.3385, 0.9592], ["N", 0.883, 0.8892, 0.9003], ["O", 0.6514, 0.6157, 0.701], ["O", 0.518, 0.4984, 0.6023], ["In", 0.8452, 0.0024, 0.6214], ["Mg", 0.3176, 0.1952, 0.6788], ["N", 0.9534, 0.838, 0.7953], ["Mg", 0.9966, 0.8351, 0.6169], ["Mg", 0.3214, 0.9882, 0.6242], ["O", 0.7521, 0.419, 0.703], ["In", 0.6647, 0.8712, 0.8415], ["O", 0.9978, 0.7058, 0.866], ["Mg", 0.3928, 0.9841, 0.8967], ["N", 0.1751, 0.37, 0.9597], ["O", 0.7166, 0.7112, 0.8468], ["O", 0.3847, 0.8244, 0.9147], ["Mg", 0.2195, 0.7143, 0.9382], ["Mg", 0.2504, 0.4677, 0.7317], ["In", 0.6827, 0.7142, 0.8919], ["Mg", 0.1473, 0.1911, 0.9446], ["In", 0.512, 0.3317, 0.6287], ["Mg", 0.5904, 0.535, 0.8265], ["Mg", 0.8785, 0.2183, 0.8234], ["O", 0.0659, 0.4023, 0.7079], ["N", 0.6081, 0.3986, 0.7665], ["In", 0.5022, 0.6868, 0.7703], ["In", 0.0192, 0.339, 0.6173], ["O", 0.8671, 0.2144, 0.9199], ["O", 0.9977, 0.5125, 0.6032], ["Mg", 0.7221, 0.3794, 0.8321], ["Mg", 0.2727, 0.3474, 0.8876], ["N", 0.5752, 0.1682, 0.9034], ["O", 0.1356, 0.4393, 0.6514], ["Mg", 0.1772, 0.6803, 0.6159], ["In", 0.6447, 0.1485, 0.6191], ["Mg", 0.4591, 0.295, 0.9454], ["O", 0.2824, 0.1613, 0.8017], ["O", 0.5839, 0.8371, 0.7323], ["O", 0.7119, 0.7366, 0.7651], ["O", 0.5391, 0.3549, 0.8472], ["Mg", 0.0777, 0.2823, 0.6781], ["O", 0.5343, 0.8164, 0.8079], ["Mg", 0.6923, 0.5323, 0.9459], ["O", 0.6731, 0.3359, 0.5998], ["In", 0.6882, 0.1888, 0.9397], ["O", 0.8757, 0.8222, 0.6481], ["In", 0.0814, 0.0988, 0.7345], ["In", 0.3432, 0.4939, 0.6249], ["Mg", 0.4703, 0.8011, 0.6251], ["N", 0.5311, 0.1699, 0.6511], ["O", 0.3089, 0.8777, 0.7098], ["In", 0.9205, 0.443, 0.7268], ["O", 0.729, 0.5542, 0.9055], ["O", 0.7145, 0.5205, 0.6448], ["In", 0.832, 0.6426, 0.6794], ["O", 0.7112, 0.224, 0.813], ["Mg", 0.3683, 0.5238, 0.944], ["In", 0.6726, 0.1521, 0.8679], ["In", 0.362, 0.1452, 0.8402], ["O", 0.8431, 0.6749, 0.599], ["O", 0.283, 0.5091, 0.9075], ["Mg", 0.1079, 0.1411, 0.8245], ["In", 0.1689, 0.5946, 0.6791], ["In", 0.6787, 0.6777, 0.625], ["N", 0.8057, 0.0762, 0.8553], ["Mg", 0.3524, 0.6811, 0.8872], ["Mg", 0.907, 0.5522, 0.8948], ["O", 0.2316, 0.3082, 0.8478], ["O", 0.1064, 0.2131, 0.9064], ["In", 0.9051, 0.0895, 0.8929], ["In", 0.3663, 0.8341, 0.829], ["Mg", 0.3894, 0.7674, 0.7235], ["In", 0.6281, 0.2031, 0.6884], ["N", 0.8327, 0.1739, 0.6039], ["O", 0.049, 0.5658, 0.9199], ["In", 0.3823, 0.3419, 0.7741], ["Mg", 0.7448, 0.8022, 0.7258], ["O", 0.8438, 0.2663, 0.7535], ["In", 0.8382, 0.86, 0.9435], ["In", 0.7036, 0.0621, 0.73], ["Mg", 0.1398, 0.6198, 0.7796], ["In", 0.5821, 0.429, 0.7247], ["N", 0.3225, 0.6445, 0.6012], ["O", 0.4535, 0.2205, 0.7075], ["O", 0.5025, 0.4816, 0.962], ["N", 0.4429, 0.0173, 0.8536], ["In", 0.0705, 0.3912, 0.9258], ["Mg", 0.3818, 0.0508, 0.7312], ["In", 0.6614, 0.2439, 0.7744], ["Mg", 0.8231, 0.5059, 0.6144], ["O", 0.4343, 0.4844, 0.741], ["Mg", 0.0051, 0.2754, 0.7753], ["O", 0.3002, 0.1519, 0.9625], ["Mg", 0.5218, 0.8419, 0.9425], ["O", 0.1576, 0.834, 0.6019], ["O", 0.013, 0.0021, 0.6003], ["In", 0.0751, 0.792, 0.7251], ["N", 0.6628, 0.8407, 0.6048], ["O", 0.1377, 0.0127, 0.8475], ["N", 0.1895, 0.3238, 0.6021], ["O", 0.9986, 0.1305, 0.6495], ["O", 0.542, 0.7617, 0.8743], ["N", 0.0579, 0.4305, 0.8066], ["O", 0.3609, 0.6853, 0.9621], ["O", 0.3789, 0.3704, 0.6575], ["N", 0.0147, 0.0071, 0.9612], ["Mg", 0.8536, 0.9361, 0.7804], ["In", 0.5864, 0.3541, 0.8895], ["Mg", 0.1658, 0.1482, 0.6233], ["O", 0.867, 0.0151, 0.7433], ["O", 0.6278, 0.7486, 0.9323], ["O", 0.5053, 0.6659, 0.6478], ["Mg", 0.0097, 0.9795, 0.6734], ["N", 0.0413, 0.6841, 0.6858], ["N", 0.8364, 0.3917, 0.865], ["O", 0.1712, 0.2919, 0.7569], ["N", 0.4729, 0.9716, 0.6022], ["O", 0.4197, 0.3444, 0.9095], ["In", 0.9149, 0.7502, 0.8326], ["O", 0.2216, 0.9675, 0.9109], ["In", 0.2579, 0.4799, 0.8251], ["O", 0.2986, 0.6375, 0.7564], ["O", 0.3372, 0.6041, 0.6997], ["In", 0.0682, 0.91, 0.8841], ["O", 0.539, 0.0676, 0.7521], ["O", 0.2223, 0.7999, 0.7992], ["In", 0.0339, 0.5268, 0.8455], ["O", 0.2889, 0.7834, 0.6478], ["N", 0.1873, 0.9935, 0.7454], ["O", 0.1394, 0.1639, 0.6955], ["Mg", 0.171, 0.9632, 0.9481], ["In", 0.1663, 0.9425, 0.7861], ["O", 0.9265, 0.8491, 0.7061], ["N", 0.6439, 0.02, 0.9687], ["O", 0.8358, 0.6885, 0.9633], ["N", 0.2548, 0.6377, 0.85], ["O", 0.7719, 0.5502, 0.8145], ["In", 0.8146, 0.6198, 0.7745], ["O", 0.1975, 0.0137, 0.6553]]}, "definitions": "The barrier for holes is the channel's valence edge less the insulator's, and that for electrons is the insulator's conduction edge less the channel's. By our own rule, the glass's valence edge passes over one filled level for every 20 anions, which in oxides usually puts it 0.2 to 0.7 eV under the highest, and with nitrogen can put it further. Its conduction edge passes over up to as many empty levels that are spread over fewer than ten atoms.", "run_times": ["r²SCAN and HSE06 on the channel's crystal (4 atoms): 11 s on 16 vCPUs (Intel Xeon).", "melt, quench and vibrations of the glass with PET-MAD, 6 runs (129 atoms): 2,759 to 9,481 s each on 4 vCPUs (AMD EPYC).", "r²SCAN relaxation of the glass in the DFT code, with no result, 2 runs: 145 to 755 s each on 16 vCPUs (AMD EPYC).", "r²SCAN relaxation of the glass in the DFT code, 4 runs (129 atoms): 203 to 633 s each on 16 vCPUs (AMD EPYC, Intel Xeon).", "levels of the glass in the DFT code, once with HSE06 and twice with dielectric-dependent PBE0, 4 runs (129 atoms): 451 to 927 s each on 16 vCPUs (AMD EPYC, Intel Xeon).", "melt and quench of the insulator on the channel with PET-MAD, 10 runs (314 atoms): 1,053 to 3,065 s each on 16 vCPUs (AMD EPYC, Intel Xeon).", "r²SCAN relaxation of the stack in the DFT code, 10 runs (404 atoms): 424 to 1,128 s each on 16 vCPUs (AMD EPYC, Intel Xeon)."]}